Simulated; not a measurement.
{"formula": "Sr2PdCuGa4", "space_group": "Amm2", "property": "electric field gradients and quadrupole couplings", "method": {"name": "r²SCAN", "program": "our DFT code", "known_error": "In our tests on 74 crystals, 83 quadrupole couplings of various elements lay typically 10% from the measured ones, and within 25% four times in five, though small ones can be far off."}, "notes": ["The gradients are for atoms at rest. Vzz is the tensor's principal value of largest size. A coupling is the size of eQVzz/h, for the isotope's tabulated quadrupole moment Q (Stone, IAEA, INDC(NDS)-0833, 2021). A site's number counts its element's sites in the structure's order.", "The gradient at Pd is what is left of large parts that cancel. In our repeats of gradients over 0.3 × 10²¹ V/m² that passed our other checks, our DFT code's and VASP's sizes differed by over a quarter at 3 of 36 sites of Pd and 12 of 55 of Pt."], "caution": "Some of these results are doubtful; see the notes after them.", "structure": {"cell": {"a": 7.211, "b": 4.151, "c": 11.405}, "sites": [["Sr", "2a", 0, 0, 0], ["Sr", "2b", 0.5, 0, 0.1018], ["Pd", "2a", 0, 0, 0.2744], ["Cu", "2b", 0.5, 0, 0.8263], ["Ga", "4c", 0.1965, 0, 0.7242], ["Ga", "4c", 0.317, 0, 0.3811]], "relaxed_in": "r²SCAN", "starting_structure": "a calculated one from the Open Quantum Materials Database"}, "values": {"sites": {"Sr1": {"Vzz_1e21_V_per_m2": -5.82, "asymmetry": 0.94, "isotope": "87Sr", "quadrupole_coupling_size_MHz": 42.9, "highest_NQR_line_MHz": 6.61}, "Sr2": {"Vzz_1e21_V_per_m2": 5.83, "asymmetry": 0.56, "isotope": "87Sr", "quadrupole_coupling_size_MHz": 43.0, "highest_NQR_line_MHz": 6.98}, "Pd": {"Vzz_1e21_V_per_m2": 6.16, "asymmetry": 0.21, "isotope": "105Pd", "quadrupole_coupling_size_MHz": 98.2, "highest_NQR_line_MHz": 29.2}, "Cu": {"Vzz_1e21_V_per_m2": -2.21, "asymmetry": 0.86, "Vzz_axis": "along b", "isotope": "63Cu", "quadrupole_coupling_size_MHz": 11.7, "highest_NQR_line_MHz": 6.55}, "Ga1": {"Vzz_1e21_V_per_m2": 6.08, "asymmetry": 0.23, "isotope": "69Ga", "quadrupole_coupling_size_MHz": 25.1, "highest_NQR_line_MHz": 12.7}, "Ga2": {"Vzz_1e21_V_per_m2": 5.39, "asymmetry": 0.23, "isotope": "69Ga", "quadrupole_coupling_size_MHz": 22.3, "highest_NQR_line_MHz": 11.2}}}, "ground_state": {"method": "r²SCAN", "program": "our DFT code", "energy_above_hull_meV_per_atom": 42, "magnetic_order": "none"}, "notes_on_the_results": {"notes": ["By Löwdin's projections, Cu's d orbitals hold 9.68 electrons, and dxy + dx²−y² − (dxz + dyz)/2 − dz² is +0.02, with z along the axis of Vzz. These counts move charge from anions to cations, so they compare only between sites with like neighbours, and to about 0.03 electron. A positive imbalance makes Vzz more positive, but uneven p orbitals, which aren't counted, often outweigh it.", "At Sr1, Sr2, Pd, Ga1 and Ga2, a coarser mesh of k-points may change the gradient by up to a quarter, or by 0.04 × 10²¹ V/m² where it is small.", "Where the asymmetry is near 1, Vzz's sign and axis say little."]}, "run_times": {"this_property": ["Our DFT code, r²SCAN single point with electric field gradients, 2 runs (8 atoms): 17 s (1,080 k-points) and 43 s (2,400 k-points) on 16 vCPUs (AMD EPYC).", "Our DFT code, r²SCAN single point (8 atoms, 540 k-points): 64 s on 4 vCPUs (AMD EPYC).", "Together these used 20 vCPU-minutes."]}}